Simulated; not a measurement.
{"formula": "La2O2S", "space_group": "P-3m1", "property": "relaxed structure and ground state", "method": {"name": "MS2", "program": "VASP 6.6.1", "in_general": "The crystal is relaxed with density functional theory in VASP, a plane-wave PAW code, using MS2, a meta-GGA functional, with spin. DFT starts from a learned potential's guess (PET-MAD or PET-OMat) where that lies near the starting structure, and from the starting structure too where the guess goes far. A few collinear magnetic orders are tried wherever a moment survives, and the relaxation keeps the starting symmetry unless such an order lowers it. All this is at 0 K, for perfectly ordered crystals, without zero-point energy, spin–orbit coupling, a Hubbard U or long-range dispersion forces. VASP gives the energies, forces and stresses, and our own optimiser moves the atoms and the cell, with the stress corrected for the finite cutoff. In our tests, runs on one structure settled in states up to 0.17 eV per atom apart, and volumes were up to 8% too small."}, "structure": {"cell": {"a": 4.037, "c": 6.918}, "sites": [["La", "2d", "1/3", "2/3", 0.2812], ["O", "2d", "1/3", "2/3", 0.6277], ["S", "1a", 0, 0, 0]], "relaxed_in": "MS2", "starting_structure": "a measured one from the Crystallography Open Database", "before_relaxation": {"space_group": "P-3m1", "cell": {"a": 4.049, "c": 6.939}, "sites": [["La", "2d", "1/3", "2/3", 0.2793], ["O", "2d", "1/3", "2/3", 0.6287], ["S", "1a", 0, 0, 0]]}}, "values": {"volume_Å3_per_atom": 19.53, "density_g_per_cm3": 5.81, "formation_energy_eV_per_atom": -3.29, "band_gap_eV": 3.25, "least_direct_gap_eV": 3.48, "magnetic_order": "none"}, "measured": ["Measured at an unlisted temperature: a = 4.049 Å and c = 6.939 Å (Morosin, Acta Crystallographica B 29, 2647, 1973; COD 2106402). The relaxed volume is 0.9% smaller. In the measured cell, the relaxed fractional coordinates put every atom within 0.02 Å of its measured place."], "notes_on_the_results": {"notes": ["Relaxed La₂O₂S: space group P-3m1, 5 atoms in the primitive cell, 19.53 Å³ per atom, 5.81 g/cm³", "Neighbours: La has 4 O (1 at 2.40 and 3 at 2.41 Å) and 3 S at 3.04 Å. O has 4 La (1 at 2.40 and 3 at 2.41 Å). S has 6 La at 3.04 Å. The shortest La–La distance is 3.82 Å.", "Formation energy: −3.290 eV per atom, from double hcp La (space group P6_3/mmc), O₂ molecules and orthorhombic S₈ (space group Fddd).", "Magnetism: no moments survive from a start with parallel spins.", "Band gap (MS2): 3.25 eV, indirect, from A to K. The least direct gap is 3.48 eV, at Γ."]}, "run_times": {"this_calculation": ["VASP, MS2 single point, 2 runs (5 atoms): 44 s (243 k-points) and 70 s (75 k-points, spin-polarised, light settings) on 4 vCPUs (Intel Xeon).", "The learned potential PET-OMat, finite-difference Hessian to precondition DFT's relaxation (5 atoms): 10 s on 4 vCPUs (AMD EPYC).", "VASP, MS2 relaxation (5 atoms, 75 k-points, 3 steps): 76 s on 4 vCPUs (Intel Xeon).", "VASP, MS2 single point with band energies (5 atoms, 144 k-points, bands at 105 k-points): 2.5 min on 4 vCPUs (Intel Xeon).", "Together these used 23 vCPU-minutes."]}}